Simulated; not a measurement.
{"material": "amorphous Hf₆₃Ti₂₇Si₁₀ oxide", "family": "amorphous high-κ oxides", "design": {"base": "Hf", "second": "Ti", "second_percent": 27, "third": "Si", "third_percent": 10, "fourth": null, "fourth_percent": 0, "nitrogen": 0}, "nominal_atomic_percent": {"Hf": 21.0, "O": 66.67, "Si": 3.33, "Ti": 9.0}, "method": "One cell of this glass, which learned potentials quenched from the melt and DFT then relaxed. One cell's values scatter about the glass's. Springs kept the hot anions from pairing. So fast a quench leaves more disorder than a real glass has, and the composition may really crystallise or unmix. VASP then calculated the cells in r²SCAN+rVV10 at one k-point, without spin. A cell counts as relaxed if no force is over 0.15 eV/Å. A learned potential proposes how the ions follow a strain or a field, and directions in which it slides are pinned. That can leave one cell's modulus a fifth too high. The moduli are Voigt's averages, an upper bound. Neighbours are counted within 1.32 times the cation's usual distance to its three nearest anions, and their means are over the cations. The mean bond length averages each kind of bond's median. The formation energy is from the elements' crystals and molecules, whose runs had their own cutoff and k-meshes, with no correction. The electrons' responses are plain r²SCAN's. The spectrum is of independent electrons on a finer mesh, with the empty bands raised by HSE06's shift. Tauc's line is fitted where α is 30,000 to 200,000 per cm, and no gap is given where it ends well below the cells' lowest transitions. The index is at 633 nm, from ε∞ in a finite field, with that spectrum's dispersion.", "check_against_measurements": {"summary": "Against measurements on dense films and bulk glasses of oxides and oxynitrides, this method's mean error, and its root-mean-square error in a change, were: density 1% low and 5% (45 cases); Young's modulus 18% low and 21% (29 cases); index 1% high and 3% (34 cases); dielectric constant κ 3% low and 37% (76 cases); Tauc gap 13% low and 23% (31 cases, and 1 with no value). Over amorphous materials of all sorts, they were 1% high and 2% for 50 bond lengths, and 1% high and 13% for 53 coordination numbers. No formation energy or thermal conductivity was compared.", "properties": {"density": {"bar": "met", "least_change_taken_as_resolved": "12%"}, "Young's modulus": {"bar": "missed, with an error in a change of 21% (23% among films), against a bar of 11% and 64% for predicting no change", "least_change_taken_as_resolved": "26%"}, "refractive index": {"bar": "missed, with an error in a change of 4.1% among films, against a bar of 3.5% and 19% for predicting no change", "least_change_taken_as_resolved": "7%"}, "dielectric constant κ": {"bar": "missed, with an error in a change of 37% (45% among films), against a bar of 15% and 90% for predicting no change", "least_change_taken_as_resolved": "57%"}, "Tauc gap": {"bar": "missed, with an error in a change of 23%, against a bar of 9% and 39% for predicting no change", "least_change_taken_as_resolved": "26%"}, "mean bond length": {"bar": "missed, with an error in a change of 2.7% among films, against a bar of 2% and 22% for predicting no change", "least_change_taken_as_resolved": "4%"}, "mean coordination number": {"bar": "missed, with an error in a change of 13% (15% among films), against a bar of 10% and 69% for predicting no change", "least_change_taken_as_resolved": "17%"}}}, "atoms_in_the_cell": {"Hf": 21, "O": 68, "Si": 4, "Ti": 9}, "density_g_per_cm3": 7.259, "youngs_modulus_gpa": 128.814, "mean_coordination": 6.0, "mean_bond_length_angstrom": 2.031, "formation_energy_ev_per_atom": -3.513, "static_dielectric_constant": 18.451, "refractive_index": 2.101, "tauc_gap_ev": 4.296, "bulk_modulus_gpa": 107.126, "shear_modulus_gpa": 49.559, "electronic_dielectric_constant": 4.257, "hse06_gap_between_levels_at_gamma_ev": 4.117, "failures": [], "structure_from_the_learned_potential": {"cubic_cell_side_angstrom": 10.741, "positions_angstrom": {"Hf": [[2.423, 2.518, 5.826], [9.566, 10.3, 7.754], [4.422, 2.314, 8.23], [3.41, 7.154, 6.148], [8.79, 8.354, 5.165], [2.016, 9.493, 2.038], [3.332, 6.571, 0.995], [3.816, 5.425, 8.695], [6.228, 7.845, 7.498], [0.54, 5.645, 6.263], [0.244, 4.392, 2.462], [6.851, 4.538, 7.286], [9.912, 3.398, 7.872], [6.315, 5.662, 1.228], [8.259, 4.935, 4.427], [5.746, 2.416, 5.076], [5.847, 7.388, 3.9], [4.121, 9.411, 9.328], [8.159, 2.527, 2.337], [4.638, 10.224, 5.585], [10.522, 1.071, 0.593]], "O": [[0.61, 0.06, 1.952], [8.783, 4.544, 6.511], [8.091, 8.755, 7.166], [3.644, 0.602, 9.137], [0.657, 1.432, 4.952], [1.189, 9.126, 3.931], [2.235, 6.533, 10.009], [5.28, 5.912, 7.172], [3.621, 10.708, 1.823], [0.879, 10.524, 7.163], [5.363, 9.753, 7.654], [7.397, 8.914, 3.653], [0.012, 6.303, 1.886], [0.667, 8.598, 0.672], [8.42, 1.372, 0.593], [9.675, 10.151, 5.574], [4.23, 7.619, 8.343], [4.847, 5.981, 10.498], [9.398, 1.589, 6.956], [7.548, 6.445, 8.356], [4.681, 9.188, 3.616], [5.725, 9.619, 10.544], [8.706, 0.57, 3.283], [7.891, 6.791, 0.941], [3.495, 8.603, 0.572], [4.171, 4.984, 2.146], [5.618, 4.03, 9.059], [5.278, 7.442, 1.904], [6.163, 1.704, 9.827], [2.853, 9.082, 6.148], [10.361, 2.595, 1.858], [6.448, 2.624, 3.196], [1.586, 4.273, 0.921], [9.892, 7.07, 10.128], [6.236, 2.597, 7.128], [6.573, 10.627, 1.86], [2.305, 6.044, 7.385], [8.095, 3.517, 8.923], [7.459, 6.818, 5.267], [8.878, 2.844, 4.418], [10.449, 8.558, 8.415], [2.053, 9.361, 9.207], [1.96, 4.559, 3.663], [2.859, 0.483, 4.784], [3.644, 3.827, 7.122], [3.086, 3.678, 9.62], [4.158, 6.071, 4.487], [8.077, 10.43, 9.179], [5.282, 8.139, 5.746], [0.274, 3.377, 9.511], [9.966, 7.201, 6.314], [1.662, 1.683, 10.633], [8.836, 4.453, 2.512], [10.404, 5.547, 8.142], [3.941, 3.308, 4.436], [1.677, 6.891, 5.129], [8.763, 9.398, 1.328], [2.111, 1.895, 7.72], [6.703, 5.696, 3.169], [0.721, 3.655, 6.436], [9.752, 7.947, 3.418], [4.218, 1.435, 6.383], [10.59, 0.435, 9.366], [6.557, 4.274, 5.317], [2.246, 7.395, 2.515], [6.217, 0.477, 5.013], [6.982, 3.774, 0.639], [10.391, 5.471, 4.34]], "Si": [[7.928, 10.049, 2.582], [3.588, 4.722, 3.646], [1.675, 3.315, 10.357], [6.813, 3.205, 9.881]], "Ti": [[9.474, 7.571, 1.132], [1.679, 0.502, 8.777], [0.682, 7.176, 3.561], [9.324, 7.019, 8.219], [4.942, 9.548, 1.745], [7.12, 0.184, 10.52], [9.617, 1.295, 5.046], [0.949, 7.92, 9.794], [1.468, 10.234, 5.379]]}}, "structure_relaxed_by_dft": {"cubic_cell_side_angstrom": 10.716, "positions_angstrom": {"Hf": [[2.415, 2.505, 5.805], [9.546, 10.289, 7.731], [4.42, 2.296, 8.211], [3.39, 7.145, 6.144], [8.76, 8.342, 5.156], [2.043, 9.463, 2.057], [3.286, 6.512, 0.972], [3.82, 5.4, 8.651], [6.226, 7.834, 7.437], [0.531, 5.617, 6.246], [0.246, 4.374, 2.469], [6.85, 4.533, 7.264], [9.903, 3.379, 7.869], [6.287, 5.655, 1.24], [8.24, 4.934, 4.416], [5.745, 2.404, 5.069], [5.813, 7.374, 3.894], [4.104, 9.369, 9.303], [8.131, 2.544, 2.299], [4.589, 10.207, 5.569], [10.499, 1.047, 0.608]], "O": [[0.664, 0.082, 1.978], [8.791, 4.537, 6.5], [8.044, 8.813, 7.097], [3.646, 0.59, 9.115], [0.64, 1.462, 4.941], [1.172, 9.084, 3.919], [2.2, 6.521, 9.967], [5.281, 5.903, 7.147], [3.632, 10.698, 1.751], [0.884, 10.536, 7.163], [5.327, 9.731, 7.629], [7.366, 8.897, 3.652], [0.02, 6.275, 1.867], [0.668, 8.583, 0.705], [8.397, 1.358, 0.578], [9.729, 10.109, 5.543], [4.198, 7.594, 8.289], [4.821, 5.956, 10.472], [9.371, 1.579, 6.928], [7.545, 6.444, 8.314], [4.601, 9.156, 3.586], [5.718, 9.563, 10.507], [8.68, 0.581, 3.271], [7.883, 6.769, 0.969], [3.473, 8.558, 0.572], [4.18, 4.965, 2.15], [5.619, 4.028, 9.023], [5.273, 7.421, 1.892], [6.138, 1.699, 9.8], [2.807, 9.068, 6.135], [10.331, 2.588, 1.84], [6.438, 2.638, 3.186], [1.625, 4.282, 0.94], [9.858, 7.099, 10.111], [6.245, 2.579, 7.107], [6.557, 10.608, 1.838], [2.291, 6.002, 7.357], [8.09, 3.505, 8.906], [7.394, 6.828, 5.305], [8.849, 2.853, 4.404], [10.44, 8.538, 8.359], [2.037, 9.36, 9.206], [1.956, 4.549, 3.679], [2.808, 0.486, 4.776], [3.666, 3.823, 7.1], [3.102, 3.657, 9.598], [4.144, 6.057, 4.484], [8.07, 10.379, 9.169], [5.228, 8.142, 5.719], [0.291, 3.37, 9.508], [9.913, 7.161, 6.302], [1.667, 1.672, 10.624], [8.824, 4.457, 2.505], [10.402, 5.515, 8.149], [3.94, 3.296, 4.435], [1.663, 6.871, 5.118], [8.76, 9.383, 1.344], [2.132, 1.914, 7.713], [6.693, 5.692, 3.181], [0.725, 3.634, 6.429], [9.71, 7.893, 3.395], [4.212, 1.436, 6.354], [10.556, 0.452, 9.347], [6.549, 4.267, 5.308], [2.255, 7.35, 2.52], [6.187, 0.452, 4.98], [6.973, 3.766, 0.64], [10.365, 5.446, 4.326]], "Si": [[7.9, 10.034, 2.581], [3.59, 4.706, 3.647], [1.697, 3.307, 10.353], [6.798, 3.197, 9.854]], "Ti": [[9.462, 7.56, 1.17], [1.686, 0.527, 8.779], [0.693, 7.15, 3.552], [9.326, 6.977, 8.215], [4.932, 9.515, 1.72], [7.092, 0.178, 10.484], [9.582, 1.302, 5.02], [0.93, 7.918, 9.779], [1.412, 10.203, 5.38]]}}, "run_times": ["melt and quench on the learned potential PET-MAD-S 1.6 (with VASP's single points, to correct its pressure), 6 runs (99 to 102 atoms): 7,643 to 8,958 s each on 4 vCPUs (AMD EPYC, Intel Xeon).", "r²SCAN+rVV10 relaxation in VASP, 6 runs (99 to 102 atoms): 485 to 2,100 s each on 16 vCPUs (AMD EPYC, Intel Xeon).", "r²SCAN response to a field in VASP, 4 runs (99 to 102 atoms): 884 to 2,368 s each on 16 vCPUs (AMD EPYC, Intel Xeon).", "r²SCAN+rVV10 force constants in VASP, 4 runs (99 to 102 atoms): 662 to 883 s each on 16 vCPUs (AMD EPYC, Intel Xeon).", "r²SCAN+rVV10 elastic constants in VASP, 6 runs (99 to 102 atoms): 850 to 2,751 s each on 16 vCPUs (AMD EPYC, Intel Xeon).", "HSE06 levels in VASP, 4 runs (99 to 102 atoms): 264 to 379 s each on 16 vCPUs (AMD EPYC).", "r²SCAN optical spectrum in VASP, 4 runs (99 to 102 atoms): 771 to 1,063 s each on 16 vCPUs (AMD EPYC)."]}